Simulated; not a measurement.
{"material": "In₀.₇₅Al₀.₂₅P/ZnSe on Ge(110)", "family": "junctions between semiconductors of different families", "design": {"substrate": "Ge", "face": "110", "first": "In0.75Al0.25P", "second": "ZnSe"}, "junction": "In₀.₇₅Al₀.₂₅P/ZnSe on Ge(110)", "substrate": "Ge", "face": "110", "method": "VASP. Each layer is strained to the substrate's lattice and relaxed in r²SCAN+rVV10. Its band edges are HSE06's, plus the shift that spin–orbit coupling gives the valence edge in r²SCAN. A superlattice of the two, relaxed in r²SCAN, lines them up. An alloy's conduction edge is the centre of its lowest unfolded valley. Its valence edge comes from the centre of its cell's three top levels, split again by the standard three-band formula, with its parents' calculated splitting under this strain and the cell's own strength of spin–orbit coupling.", "check_against_measurements": {"summary": "Against 14 measured junctions between families, the barrier for holes missed by 0.38 eV on average and by up to 0.75. Ten have germanium or its tin alloy as one side, six of them from one laboratory, and all ten steps came out too large in size. Only two join a III–V to a II–VI, and both came out about 0.2 eV too small. The other two, with silicon and copper chloride, came out 0.6 eV too small, and silicon-rich layers were left out of these rules after that was seen. Ten were measured on (001), where the offset depends on the interface's make-up, and all were calculated on (110). Barriers for electrons missed by 0.34 on average, their changes were no better than predicting none, and the gaps weren't scored.", "properties": {"barrier for holes": {"bar": "missed, with values 0.38 eV off on average against a bar of 0.34, though its error in a change is 0.17 where predicting no change has 0.49", "least_change_taken_as_resolved": "0.65 eV"}}, "failed": {"barrier for electrons": "an error in a change of 0.34 eV, against a bar of 0.17 and 0.33 for predicting no change"}}, "limits": "The atoms are at rest and the interfaces abrupt. Each layer is taken as coherent and uniform, whether or not it could be grown so. This method's gaps are mostly too small, by up to about 0.3 eV in cubic III–V compounds, 0.5 in cubic II–VI ones and 0.9 in ZnO, so it can close a narrow gap that is really open. Real interfaces between families mix and dope each other, which is left out. Against the centre of the top levels in cells of 256 atoms, in r²SCAN without spin–orbit coupling, an alloy's valence edge was mostly within 0.04 eV, but up to 0.12 too low in alloys of very unlike anions, whose highest, partly localised level lay up to 0.18 above it. The small cell also mixes the valleys, so the conduction edge can lie 0.3 eV above the cell's lowest level, and is then uncertain by about 0.1.", "definition": "A barrier is the step in energy that a carrier meets in passing from the first layer into the second, as the mean of the superlattice's two interfaces. For electrons it is the second layer's conduction edge less the first's, and for holes the first layer's valence edge less the second's.", "barriers_eV": {"HSE06": {"electrons": -0.083, "holes": 0.594}, "HSE06 with spin–orbit coupling": {"electrons": -0.083, "holes": 0.48}}, "alignment_as_calculated": "of type II, with electrons in the second layer and holes in the first, whose edges lie 1.84 eV apart, though its smaller barrier is near enough to zero for the method's error to change the type", "first_layer": {"material": "In0.75Al0.25P", "cell": "one special quasirandom structure of 32 atoms", "unstrained_a_by_Vegards_law_A": 5.78, "mean_strain_in_plane_percent": -2.25, "strain_along_growth_axis_percent": 1.51, "mean_tensile_stress_in_plane_GPa": -3.2, "mean_bond_lengths_A": {"Al–P": 2.367, "In–P": 2.519}, "band_gap_eV": {"HSE06": 1.931, "HSE06 with spin–orbit coupling": 1.922}, "HSE06_valleys_above_conduction_edge_eV": {"X": [0.28, 0.3, 0.0], "Γ": [0.08], "Δ": [0.37, 0.37, 0.08], "L": [0.68, 0.69, 0.33, 0.32]}, "splitting_of_top_two_valence_bands_from_its_parents_under_this_strain_eV": 0.077, "small_cells_own_highest_level_above_the_valence_edge_eV": 0.025, "structure_before_relaxing": {"cell_A": [[7.99, 0.0, 0.0], [0.0, 11.3, 0.0], [0.0, 0.0, 8.286]], "symbols": ["In", "P", "In", "P", "In", "P", "In", "P", "In", "P", "In", "P", "Al", "P", "Al", "P", "In", "P", "In", "P", "Al", "P", "In", "P", "In", "P", "In", "P", "Al", "P", "In", "P"], "positions_A": [[0.0, 0.0, 1.036], [0.0, 1.412, 3.107], [1.998, 2.825, 3.107], [1.998, 4.238, 1.036], [0.0, 0.0, 5.179], [0.0, 1.412, 7.251], [1.998, 2.825, 7.251], [1.998, 4.238, 5.179], [0.0, 5.65, 1.036], [0.0, 7.062, 3.107], [1.998, 8.475, 3.107], [1.998, 9.888, 1.036], [0.0, 5.65, 5.179], [0.0, 7.062, 7.251], [1.998, 8.475, 7.251], [1.998, 9.888, 5.179], [3.995, 0.0, 1.036], [3.995, 1.412, 3.107], [5.993, 2.825, 3.107], [5.993, 4.238, 1.036], [3.995, 0.0, 5.179], [3.995, 1.412, 7.251], [5.993, 2.825, 7.251], [5.993, 4.238, 5.179], [3.995, 5.65, 1.036], [3.995, 7.062, 3.107], [5.993, 8.475, 3.107], [5.993, 9.888, 1.036], [3.995, 5.65, 5.179], [3.995, 7.062, 7.251], [5.993, 8.475, 7.251], [5.993, 9.888, 5.179]]}, "structure_after_relaxing": {"cell_A": [[7.99, 0.0, 0.0], [0.0, 11.3, 0.0], [0.0, 0.0, 8.298]], "symbols": ["In", "P", "In", "P", "In", "P", "In", "P", "In", "P", "In", "P", "Al", "P", "Al", "P", "In", "P", "In", "P", "Al", "P", "In", "P", "In", "P", "In", "P", "Al", "P", "In", "P"], "positions_A": [[0.025, -0.018, 1.02], [0.008, 1.391, 3.117], [2.019, 2.87, 3.169], [2.008, 4.195, 1.038], [0.024, -0.005, 5.203], [-0.001, 1.421, 7.256], [2.021, 2.876, 7.204], [1.997, 4.399, 5.186], [0.016, 5.706, 1.015], [0.002, 6.981, 3.221], [2.014, 8.478, 3.163], [2.001, 9.718, 0.932], [0.015, 5.697, 5.2], [0.097, 7.068, 7.141], [2.014, 8.455, 7.209], [2.098, 9.866, 5.295], [3.972, -0.008, 1.021], [3.981, 1.3, 3.226], [5.967, 2.87, 3.173], [5.983, 4.222, 1.035], [3.974, -0.01, 5.204], [3.995, 1.329, 7.147], [5.968, 2.881, 7.209], [5.992, 4.425, 5.201], [3.981, 5.708, 1.015], [3.993, 6.952, 3.215], [5.977, 8.468, 3.168], [5.992, 9.809, 1.039], [3.98, 5.689, 5.201], [3.897, 7.04, 7.15], [5.978, 8.464, 7.207], [5.895, 9.961, 5.188]]}}, "second_layer": {"material": "ZnSe", "cell": "four atoms", "unstrained_a_by_Vegards_law_A": 5.647, "mean_strain_in_plane_percent": 0.05, "strain_along_growth_axis_percent": -0.03, "mean_tensile_stress_in_plane_GPa": 0.1, "mean_bond_lengths_A": {"Zn–Se": 2.446}, "band_gap_eV": {"HSE06": 2.442, "HSE06 with spin–orbit coupling": 2.319}, "HSE06_valleys_above_conduction_edge_eV": {"Γ": [0.0], "L": [1.22, 1.22, 1.22, 1.22], "X": [1.38, 1.38, 1.39], "Δ": [1.51, 1.51, 1.51]}, "r2SCAN_splitting_of_top_two_valence_bands_eV": 0.002, "structure_before_relaxing": {"cell_A": [[3.995, 0.0, 0.0], [0.0, 5.65, 0.0], [0.0, 0.0, 3.992]], "symbols": ["Zn", "Se", "Zn", "Se"], "positions_A": [[0.0, 0.0, 0.998], [0.0, 1.412, 2.994], [1.998, 2.825, 2.994], [1.998, 4.238, 0.998]]}, "structure_after_relaxing": {"cell_A": [[3.995, 0.0, 0.0], [0.0, 5.65, 0.0], [0.0, 0.0, 3.992]], "symbols": ["Zn", "Se", "Zn", "Se"], "positions_A": [[0.0, 0.0, 0.998], [0.0, 1.412, 2.994], [1.998, 2.825, 2.994], [1.998, 4.238, 0.998]]}}, "superlattice_before_relaxing": {"cell_A": [[7.99, 0.0, 0.0], [0.0, 11.3, 0.0], [0.0, 0.0, 32.563]], "symbols": ["In", "P", "In", "P", "In", "P", "In", "P", "In", "P", "In", "P", "Al", "P", "Al", "P", "In", "P", "In", "P", "Al", "P", "In", "P", "In", "P", "In", "P", "Al", "P", "In", "P", "In", "P", "In", "P", "In", "P", "In", "P", "In", "P", "In", "P", "Al", "P", "Al", "P", "In", "P", "In", "P", "Al", "P", "In", "P", "In", "P", "In", "P", "Al", "P", "In", "P", "Zn", "Se", "Zn", "Se", "Zn", "Se", "Zn", "Se", "Zn", "Se", "Zn", "Se", "Zn", "Se", "Zn", "Se", "Zn", "Se", "Zn", "Se", "Zn", "Se", "Zn", "Se", "Zn", "Se", "Zn", "Se", "Zn", "Se", "Zn", "Se", "Zn", "Se", "Zn", "Se", "Zn", "Se", "Zn", "Se", "Zn", "Se", "Zn", "Se", "Zn", "Se", "Zn", "Se", "Zn", "Se", "Zn", "Se", "Zn", "Se", "Zn", "Se", "Zn", "Se", "Zn", "Se", "Zn", "Se", "Zn", "Se"], "positions_A": [[0.025, 11.282, 1.02], [0.008, 1.391, 3.117], [2.019, 2.87, 3.169], [2.008, 4.195, 1.038], [0.024, 11.295, 5.203], [7.989, 1.421, 7.256], [2.021, 2.876, 7.204], [1.997, 4.399, 5.186], [0.016, 5.706, 1.015], [0.002, 6.981, 3.221], [2.014, 8.478, 3.163], [2.001, 9.718, 0.932], [0.015, 5.697, 5.2], [0.097, 7.068, 7.141], [2.014, 8.455, 7.209], [2.098, 9.866, 5.295], [3.972, 11.292, 1.021], [3.981, 1.3, 3.226], [5.967, 2.87, 3.173], [5.983, 4.222, 1.035], [3.974, 11.29, 5.204], [3.995, 1.329, 7.147], [5.968, 2.881, 7.209], [5.992, 4.425, 5.201], [3.981, 5.708, 1.015], [3.993, 6.952, 3.215], [5.977, 8.468, 3.168], [5.992, 9.809, 1.039], [3.98, 5.689, 5.201], [3.897, 7.04, 7.15], [5.978, 8.464, 7.207], [5.895, 9.961, 5.188], [0.025, 11.282, 9.318], [0.008, 1.391, 11.415], [2.019, 2.87, 11.467], [2.008, 4.195, 9.336], [0.024, 11.295, 13.501], [7.989, 1.421, 15.554], [2.021, 2.876, 15.502], [1.997, 4.399, 13.484], [0.016, 5.706, 9.313], [0.002, 6.981, 11.519], [2.014, 8.478, 11.461], [2.001, 9.718, 9.23], [0.015, 5.697, 13.498], [0.097, 7.068, 15.439], [2.014, 8.455, 15.507], [2.098, 9.866, 13.593], [3.972, 11.292, 9.319], [3.981, 1.3, 11.524], [5.967, 2.87, 11.471], [5.983, 4.222, 9.333], [3.974, 11.29, 13.502], [3.995, 1.329, 15.445], [5.968, 2.881, 15.507], [5.992, 4.425, 13.499], [3.981, 5.708, 9.313], [3.993, 6.952, 11.513], [5.977, 8.468, 11.466], [5.992, 9.809, 9.337], [3.98, 5.689, 13.499], [3.897, 7.04, 15.448], [5.978, 8.464, 15.505], [5.895, 9.961, 13.486], [7.99, 0.0, 17.594], [7.99, 1.412, 19.59], [1.998, 2.825, 19.59], [1.998, 4.238, 17.594], [7.99, 0.0, 21.586], [7.99, 1.412, 23.582], [1.998, 2.825, 23.582], [1.998, 4.238, 21.586], [7.99, 0.0, 25.577], [7.99, 1.412, 27.573], [1.998, 2.825, 27.573], [1.998, 4.238, 25.577], [7.99, 0.0, 29.569], [7.99, 1.412, 31.565], [1.998, 2.825, 31.565], [1.998, 4.238, 29.569], [7.99, 5.65, 17.594], [7.99, 7.062, 19.59], [1.998, 8.475, 19.59], [1.998, 9.888, 17.594], [7.99, 5.65, 21.586], [7.99, 7.062, 23.582], [1.998, 8.475, 23.582], [1.998, 9.888, 21.586], [7.99, 5.65, 25.577], [7.99, 7.062, 27.573], [1.998, 8.475, 27.573], [1.998, 9.888, 25.577], [7.99, 5.65, 29.569], [7.99, 7.062, 31.565], [1.998, 8.475, 31.565], [1.998, 9.888, 29.569], [3.995, 0.0, 17.594], [3.995, 1.412, 19.59], [5.993, 2.825, 19.59], [5.993, 4.238, 17.594], [3.995, 0.0, 21.586], [3.995, 1.412, 23.582], [5.993, 2.825, 23.582], [5.993, 4.238, 21.586], [3.995, 0.0, 25.577], [3.995, 1.412, 27.573], [5.993, 2.825, 27.573], [5.993, 4.238, 25.577], [3.995, 0.0, 29.569], [3.995, 1.412, 31.565], [5.993, 2.825, 31.565], [5.993, 4.238, 29.569], [3.995, 5.65, 17.594], [3.995, 7.062, 19.59], [5.993, 8.475, 19.59], [5.993, 9.888, 17.594], [3.995, 5.65, 21.586], [3.995, 7.062, 23.582], [5.993, 8.475, 23.582], [5.993, 9.888, 21.586], [3.995, 5.65, 25.577], [3.995, 7.062, 27.573], [5.993, 8.475, 27.573], [5.993, 9.888, 25.577], [3.995, 5.65, 29.569], [3.995, 7.062, 31.565], [5.993, 8.475, 31.565], [5.993, 9.888, 29.569]]}, "superlattice_after_relaxing": {"cell_A": [[7.99, 0.0, 0.0], [0.0, 11.3, 0.0], [0.0, 0.0, 32.563]], "symbols": ["In", "P", "In", "P", "In", "P", "In", "P", "In", "P", "In", "P", "Al", "P", "Al", "P", "In", "P", "In", "P", "Al", "P", "In", "P", "In", "P", "In", "P", "Al", "P", "In", "P", "In", "P", "In", "P", "In", "P", "In", "P", "In", "P", "In", "P", "Al", "P", "Al", "P", "In", "P", "In", "P", "Al", "P", "In", "P", "In", "P", "In", "P", "Al", "P", "In", "P", "Zn", "Se", "Zn", "Se", "Zn", "Se", "Zn", "Se", "Zn", "Se", "Zn", "Se", "Zn", "Se", "Zn", "Se", "Zn", "Se", "Zn", "Se", "Zn", "Se", "Zn", "Se", "Zn", "Se", "Zn", "Se", "Zn", "Se", "Zn", "Se", "Zn", "Se", "Zn", "Se", "Zn", "Se", "Zn", "Se", "Zn", "Se", "Zn", "Se", "Zn", "Se", "Zn", "Se", "Zn", "Se", "Zn", "Se", "Zn", "Se", "Zn", "Se", "Zn", "Se", "Zn", "Se", "Zn", "Se", "Zn", "Se"], "positions_A": [[-0.005, 11.267, 1.117], [0.001, 1.429, 3.161], [2.017, 2.908, 3.148], [1.998, 4.141, 0.952], [0.025, 11.301, 5.23], [7.991, 1.427, 7.284], [2.021, 2.886, 7.213], [1.996, 4.413, 5.194], [-0.007, 5.602, 1.158], [-0.002, 6.997, 3.268], [2.014, 8.493, 3.199], [1.996, 9.783, 1.023], [0.016, 5.715, 5.244], [0.1, 7.082, 7.18], [2.015, 8.467, 7.247], [2.101, 9.872, 5.336], [3.993, 11.269, 1.177], [3.982, 1.344, 3.307], [5.965, 2.905, 3.196], [5.984, 4.125, 0.982], [3.977, 11.298, 5.254], [3.998, 1.339, 7.188], [5.971, 2.89, 7.23], [5.992, 4.447, 5.231], [3.994, 5.607, 1.113], [3.994, 6.958, 3.239], [5.973, 8.491, 3.138], [5.986, 9.788, 0.976], [3.978, 5.707, 5.235], [3.896, 7.054, 7.184], [5.979, 8.477, 7.219], [5.894, 9.962, 5.187], [0.025, 11.294, 9.355], [0.01, 1.395, 11.459], [2.019, 2.879, 11.483], [2.011, 4.203, 9.351], [0.028, 11.321, 13.568], [7.993, 1.396, 15.662], [2.018, 2.835, 15.476], [1.998, 4.408, 13.505], [0.017, 5.712, 9.344], [0.003, 6.988, 11.544], [2.014, 8.486, 11.48], [2.003, 9.732, 9.261], [0.019, 5.714, 13.528], [0.107, 7.04, 15.488], [2.019, 8.42, 15.465], [2.101, 9.879, 13.603], [3.975, 11.302, 9.354], [3.984, 1.311, 11.551], [5.972, 2.878, 11.489], [5.984, 4.23, 9.354], [3.977, 11.31, 13.533], [3.996, 1.307, 15.496], [5.976, 2.837, 15.468], [5.995, 4.437, 13.516], [3.984, 5.719, 9.346], [3.996, 6.962, 11.546], [5.98, 8.482, 11.486], [5.993, 9.819, 9.354], [3.98, 5.706, 13.538], [3.891, 6.999, 15.518], [5.976, 8.4, 15.464], [5.899, 9.976, 13.511], [8.008, 0.021, 17.515], [7.999, 1.385, 19.564], [2.002, 2.796, 19.601], [2.003, 4.295, 17.67], [7.997, -0.008, 21.567], [7.994, 1.405, 23.56], [2.002, 2.814, 23.568], [2.003, 4.226, 21.576], [7.991, -0.015, 25.548], [7.988, 1.404, 27.539], [1.995, 2.815, 27.552], [1.997, 4.23, 25.558], [7.988, -0.031, 29.513], [7.986, 1.431, 31.475], [1.99, 2.866, 31.59], [1.993, 4.226, 29.545], [8.015, 5.759, 17.44], [7.993, 7.052, 19.546], [2.0, 8.451, 19.556], [2.003, 9.816, 17.496], [7.992, 5.634, 21.541], [7.992, 7.05, 23.543], [2.001, 8.464, 23.542], [2.002, 9.881, 21.54], [7.99, 5.642, 25.546], [7.986, 7.052, 27.547], [1.994, 8.463, 27.555], [1.997, 9.871, 25.548], [7.985, 5.631, 29.539], [7.983, 7.087, 31.517], [1.988, 8.529, 31.634], [1.992, 9.865, 29.561], [3.984, 0.032, 17.438], [3.994, 1.38, 19.513], [5.996, 2.8, 19.562], [5.991, 4.334, 17.641], [3.999, -0.004, 21.535], [3.996, 1.399, 23.545], [5.993, 2.813, 23.56], [5.996, 4.216, 21.558], [3.993, -0.012, 25.546], [3.99, 1.4, 27.548], [5.987, 2.815, 27.554], [5.991, 4.228, 25.554], [3.986, -0.025, 29.537], [3.988, 1.428, 31.516], [5.988, 2.865, 31.605], [5.987, 4.224, 29.554], [3.975, 5.752, 17.481], [4.002, 7.062, 19.565], [6.0, 8.459, 19.607], [5.993, 9.908, 17.639], [4.002, 5.635, 21.549], [3.998, 7.05, 23.548], [5.995, 8.462, 23.565], [5.997, 9.887, 21.581], [3.994, 5.641, 25.546], [3.991, 7.053, 27.542], [5.988, 8.462, 27.552], [5.992, 9.877, 25.557], [3.99, 5.629, 29.529], [3.989, 7.1, 31.492], [5.989, 8.53, 31.598], [5.987, 9.874, 29.544]]}, "run_times": ["r²SCAN+rVV10 relaxation of a strained layer in VASP, 2 runs (4 to 32 atoms): 89 to 1,645 s each on 16 vCPUs (AMD EPYC).", "r²SCAN and HSE06 levels of a strained layer in VASP, 2 runs (4 to 32 atoms): 162 to 2,006 s each on 16 vCPUs (AMD EPYC).", "r²SCAN levels of a strained layer, without and with spin–orbit coupling, in VASP, 2 runs (4 to 32 atoms): 37 to 690 s each on 16 vCPUs (AMD EPYC, Intel Xeon).", "r²SCAN relaxation of the superlattice in VASP (128 atoms): 3,313 s on 60 vCPUs (Intel Xeon)."]}